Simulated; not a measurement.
{"formula": "BaBi2Te4", "space_group": "Cmcm", "property": "orbital make-up of the electronic states", "method": {"name": "r²SCAN+rVV10, with Löwdin's projections of the states", "program": "our DFT code", "known_error": "In our tests on 61 crystals, our DFT code and VASP agreed within 0.05 eV on a centre and 1 point on a share nine times in ten, but another choice of orbitals often changes a share by 10 to 60% of itself, and typically moves a centre by 0.1 eV, or by 0.3 for an early metal's d and 0.7 for a metal's p."}, "notes": ["Our DFT code projects the states on free atoms' orbitals, made orthogonal by Löwdin's method, and our own script averages over energy, so counts and shares are approximate.", "A shell's centre is the mean energy of the middle 80% of its filled states, over all its element's atoms, and its marks are the means around their 10% and 90% points. Its count includes its share of the bonds, so a formally empty shell has one too.", "Energies are from the valence-band top, and states are counted down to −17 eV. A shell may have gaps between its marks, so its centre is a mean and needn't be a level. Weight in a distant band can pull a mark far out, and the centre too.", "The shares of the highest filled and the lowest empty state are means over any states that are degenerate with them. Those within 0.3 eV can differ, since a flatter band nearby can outweigh that state.", "The rest of the states lies in shells that aren't named, such as most elements' outer s, or in no orbital, as between the atoms. Most metals' empty p shells aren't projected on, so their neighbours' counts and shares take in part of that weight.", "The empty d shell of Ba is projected on for the shares, and not for the counts.", "The d shell of Ba is wide enough to take in part of the neighbours' states, so its weight in the filled states can be too high.", "These states are calculated without spin–orbit coupling, which would split Ba 5p, Bi 6p and Te 5p, and could mix or swap the make-up of the band edges.", "The remaining notes are on the crystal's structure and ground state.", "Without spin–orbit coupling, the gap in r²SCAN+rVV10 of a compound of Pb, Bi or Po can be far wider than the real one, as it is in PbTe and Bi₂Te₃.", "With spin–orbit coupling a gap in r²SCAN+rVV10 is usually too narrow, so it needn't be nearer the real one than the gap without."], "structure": {"cell": {"a": 4.537, "b": 14.76, "c": 15.5}, "sites": [["Ba", "4c", 0, 0.1119, 0.25], ["Bi", "8f", 0, 0.365, 0.0686], ["Te", "4a", 0, 0, 0], ["Te", "4c", 0, 0.4426, 0.25], ["Te", "8f", 0, 0.2703, 0.6137]], "relaxed_in": "r²SCAN+rVV10", "starting_structure": "a calculated one from the Alexandria database"}, "values": {"filled_shells": {"Ba 5p": {"electrons_per_atom": 6.0, "centre_eV": -13.06, "lower_mark_eV": -13.2, "upper_mark_eV": -12.5}, "Bi 6s": {"electrons_per_atom": 2.0, "centre_eV": -10.59, "lower_mark_eV": -12.4, "upper_mark_eV": -4.3}, "Bi 6p": {"electrons_per_atom": 2.5, "centre_eV": null, "lower_mark_eV": null, "upper_mark_eV": -1.8}, "Te 5s": {"electrons_per_atom": 1.8, "centre_eV": -10.18, "lower_mark_eV": -12.1, "upper_mark_eV": -8.0}, "Te 5p": {"electrons_per_atom": 4.7, "centre_eV": -1.64, "lower_mark_eV": -4.0, "upper_mark_eV": -0.4}}, "shares_within_0.3_eV_of_the_valence_band_top_percent": {"Te 5p": 88, "Bi 6s": 5, "Ba 5d": 4, "Bi 6p": 1, "the rest": 2}, "shares_within_0.3_eV_of_the_conduction_band_bottom_percent": {"Bi 6p": 61, "Te 5p": 21, "Te 5s": 11, "Ba 5d": 3, "Bi 6s": 1, "the rest": 4}, "shares_of_the_highest_filled_state_percent": {"Te 5p": 93, "Bi 6s": 6, "the rest": 1}, "shares_of_the_lowest_empty_state_percent": {"Bi 6p": 69, "Te 5s": 15, "Te 5p": 12, "Bi 6s": 1, "the rest": 3}}, "ground_state": {"method": "r²SCAN+rVV10", "program": "our DFT code", "energy_above_hull_meV_per_atom": 50, "magnetic_order": "none"}, "notes_on_the_results": {"notes": ["Part of Bi 6p lies far down, among the s bands, which pull its lower mark down to −9.0 eV, and can pull its centre too, which comes out at −3.49 eV, so neither is given as a value.", "The highest energy at which Ba 5p holds most of the states is −12.90 eV, with no empty range between that and the next filled states.", "The remaining notes are on the crystal's structure and ground state.", "Spin–orbit coupling takes the ground state's density of states at the Fermi level from 0.00 to 0.07 per eV per atom."]}, "run_times": {"this_property": ["Our DFT code, r²SCAN+rVV10 single point with density of states, 2 runs (14 atoms, 147 k-points, 676-point k-mesh for the density of states): 67 to 72 s each on 16 vCPUs (AMD EPYC).", "Of these, the runs added for the analysis of the shells (methods run: r²SCAN+rVV10) used 19 vCPU-minutes.", "Of these, the runs added for the analysis of the band edges (methods run: r²SCAN+rVV10) used 18 vCPU-minutes.", "A calculation may also rest on runs that weren't added for it."]}}